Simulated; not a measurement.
{"material": "amorphous Zn₅₅Sn₄₅ oxide", "family": "amorphous oxide semiconductors", "design": {"base": "Sn", "second": "Zn", "second_percent": 55, "third": null, "third_percent": 0, "fourth": null, "fourth_percent": 0}, "nominal_atomic_percent": {"O": 59.18, "Sn": 18.37, "Zn": 22.45}, "method": "One cell of this glass, which learned potentials quenched from the melt and DFT then relaxed. One cell's values scatter about the glass's. Springs kept the hot anions from pairing. So fast a quench leaves more disorder than a real glass has, and the composition may really crystallise or unmix. VASP then calculated the cells in r²SCAN+rVV10 at one k-point, without spin. A cell counts as relaxed if no force is over 0.15 eV/Å. A learned potential proposes how the ions follow a strain or a field, and directions in which it slides are pinned. That can leave one cell's modulus a fifth too high. The moduli are Voigt's averages, an upper bound. Neighbours are counted within 1.32 times the cation's usual distance to its three nearest anions, and their means are over the cations. The mean bond length averages each kind of bond's median. The formation energy is from the elements' crystals and molecules, whose runs had their own cutoff and k-meshes, with no correction. The electrons' responses are plain r²SCAN's. The spectrum is of independent electrons on a finer mesh, with the empty bands raised by HSE06's shift. Tauc's line is fitted where α is 30,000 to 200,000 per cm, and no gap is given where it ends well below the cells' lowest transitions. The index is at 633 nm, from ε∞ in a finite field, with that spectrum's dispersion.", "check_against_measurements": {"summary": "Against measurements on dense films and bulk glasses of oxides and oxynitrides, this method's mean error, and its root-mean-square error in a change, were: density 1% low and 5% (45 cases); Young's modulus 18% low and 21% (29 cases); index 1% high and 3% (34 cases); dielectric constant κ 3% low and 37% (76 cases); Tauc gap 13% low and 23% (31 cases, and 1 with no value). Over amorphous materials of all sorts, they were 1% high and 2% for 50 bond lengths, and 1% high and 13% for 53 coordination numbers. No formation energy or thermal conductivity was compared.", "properties": {"density": {"bar": "met", "least_change_taken_as_resolved": "12%"}, "Young's modulus": {"bar": "missed, with an error in a change of 21% (23% among films), against a bar of 11% and 64% for predicting no change", "least_change_taken_as_resolved": "26%"}, "refractive index": {"bar": "missed, with an error in a change of 4.1% among films, against a bar of 3.5% and 19% for predicting no change", "least_change_taken_as_resolved": "7%"}, "dielectric constant κ": {"bar": "missed, with an error in a change of 37% (45% among films), against a bar of 15% and 90% for predicting no change", "least_change_taken_as_resolved": "57%"}, "mean bond length": {"bar": "missed, with an error in a change of 2.7% among films, against a bar of 2% and 22% for predicting no change", "least_change_taken_as_resolved": "4%"}, "mean coordination number": {"bar": "missed, with an error in a change of 13% (15% among films), against a bar of 10% and 69% for predicting no change", "least_change_taken_as_resolved": "17%"}}}, "atoms_in_the_cell": {"O": 58, "Sn": 18, "Zn": 22}, "density_g_per_cm3": 6.276, "youngs_modulus_gpa": 126.306, "mean_coordination": 5.025, "mean_bond_length_angstrom": 2.038, "formation_energy_ev_per_atom": -1.69, "bulk_modulus_gpa": 126.999, "shear_modulus_gpa": 47.332, "failures": [], "structure_from_the_learned_potential": {"cubic_cell_side_angstrom": 10.616, "positions_angstrom": {"O": [[0.152, 9.977, 3.251], [8.57, 4.653, 4.79], [6.497, 3.563, 9.584], [0.582, 0.402, 5.657], [9.038, 5.028, 1.645], [0.298, 6.988, 1.804], [9.901, 7.971, 4.55], [9.122, 2.689, 10.063], [3.783, 10.183, 9.582], [2.225, 1.409, 0.438], [4.317, 2.356, 9.262], [7.303, 7.027, 4.317], [2.143, 6.0, 6.777], [6.841, 2.441, 4.161], [2.175, 7.758, 3.984], [1.056, 10.594, 8.753], [8.072, 7.83, 6.815], [5.601, 8.799, 1.088], [2.375, 7.358, 8.979], [9.493, 2.515, 3.132], [6.288, 5.569, 7.353], [4.998, 0.989, 1.852], [7.792, 0.181, 2.269], [0.621, 5.114, 4.285], [4.563, 1.333, 4.719], [5.913, 9.905, 7.101], [4.605, 7.249, 6.036], [7.194, 2.955, 1.436], [1.141, 2.589, 8.505], [8.912, 0.341, 7.999], [4.687, 7.021, 3.287], [2.846, 9.83, 5.257], [5.66, 9.318, 3.798], [6.632, 0.75, 10.105], [10.389, 8.051, 9.622], [5.242, 7.62, 8.918], [3.325, 6.364, 1.032], [2.281, 9.278, 1.115], [6.136, 6.095, 1.269], [9.877, 5.726, 7.012], [3.335, 4.243, 3.574], [7.842, 0.236, 5.014], [2.063, 1.348, 3.092], [3.187, 1.244, 7.045], [0.412, 5.515, 9.703], [10.014, 0.108, 0.628], [0.657, 8.456, 6.972], [4.269, 4.225, 6.164], [4.28, 3.619, 1.147], [7.584, 8.894, 9.427], [6.37, 2.315, 7.206], [3.881, 5.07, 8.954], [6.018, 4.739, 3.662], [8.315, 8.011, 1.524], [9.486, 2.575, 6.485], [1.344, 4.038, 1.022], [8.19, 6.01, 9.721], [1.556, 2.926, 5.522]], "Sn": [[1.116, 0.236, 1.645], [2.493, 1.215, 5.105], [4.026, 8.416, 4.554], [6.538, 7.671, 2.574], [9.624, 6.68, 0.311], [4.578, 5.231, 2.274], [5.235, 3.827, 8.032], [0.555, 6.797, 8.047], [6.227, 0.612, 3.498], [2.348, 4.722, 5.273], [3.822, 6.674, 7.769], [0.918, 8.999, 5.127], [7.874, 3.9, 3.072], [0.018, 1.257, 7.436], [2.658, 1.272, 9.029], [7.185, 7.138, 8.439], [5.564, 2.292, 0.335], [8.954, 6.52, 5.469]], "Zn": [[2.133, 7.545, 2.042], [1.997, 9.103, 9.619], [8.825, 1.645, 1.141], [5.974, 5.918, 5.36], [5.025, 3.254, 4.617], [4.901, 7.191, 0.135], [9.757, 8.396, 2.697], [9.29, 0.633, 3.77], [5.679, 9.87, 8.979], [10.266, 3.472, 4.948], [5.037, 0.87, 6.703], [7.986, 4.256, 10.59], [2.369, 5.234, 10.341], [9.562, 9.789, 9.449], [7.356, 9.76, 0.605], [0.259, 3.475, 10.015], [7.756, 9.749, 6.607], [7.772, 2.088, 5.867], [0.35, 4.963, 2.4], [7.735, 1.847, 8.813], [2.626, 2.816, 1.88], [4.118, 10.133, 0.934]]}}, "structure_relaxed_by_dft": {"cubic_cell_side_angstrom": 10.601, "positions_angstrom": {"O": [[0.17, 9.965, 3.246], [8.545, 4.647, 4.792], [6.49, 3.552, 9.56], [0.565, 0.408, 5.65], [9.015, 5.024, 1.646], [0.29, 6.984, 1.806], [9.873, 7.982, 4.539], [9.109, 2.667, 10.049], [3.777, 10.164, 9.57], [2.224, 1.411, 0.437], [4.299, 2.355, 9.256], [7.308, 7.012, 4.287], [2.145, 5.98, 6.783], [6.838, 2.44, 4.154], [2.17, 7.72, 3.996], [1.047, 10.567, 8.738], [8.045, 7.802, 6.788], [5.594, 8.788, 1.083], [2.383, 7.346, 8.965], [9.484, 2.517, 3.129], [6.248, 5.571, 7.348], [4.989, 0.994, 1.853], [7.791, 0.171, 2.267], [0.602, 5.134, 4.289], [4.555, 1.332, 4.704], [5.897, 9.871, 7.078], [4.588, 7.243, 6.023], [7.179, 2.948, 1.432], [1.145, 2.587, 8.5], [8.894, 0.34, 7.979], [4.686, 7.007, 3.287], [2.835, 9.821, 5.234], [5.644, 9.31, 3.779], [6.616, 0.743, 10.088], [10.383, 8.035, 9.603], [5.238, 7.62, 8.904], [3.322, 6.353, 1.034], [2.287, 9.264, 1.133], [6.131, 6.083, 1.262], [9.859, 5.721, 7.009], [3.317, 4.247, 3.563], [7.836, 0.234, 5.011], [2.05, 1.357, 3.093], [3.184, 1.24, 7.034], [0.412, 5.498, 9.694], [10.007, 0.096, 0.626], [0.646, 8.435, 6.954], [4.254, 4.209, 6.159], [4.275, 3.618, 1.143], [7.587, 8.883, 9.398], [6.35, 2.306, 7.187], [3.876, 5.055, 8.95], [6.002, 4.731, 3.661], [8.305, 8.004, 1.502], [9.472, 2.59, 6.483], [1.339, 4.025, 1.033], [8.178, 5.993, 9.703], [1.552, 2.934, 5.513]], "Sn": [[1.121, 0.241, 1.642], [2.487, 1.221, 5.098], [4.019, 8.405, 4.543], [6.534, 7.666, 2.561], [9.61, 6.673, 0.308], [4.573, 5.226, 2.27], [5.218, 3.808, 8.017], [0.567, 6.78, 8.04], [6.228, 0.613, 3.491], [2.336, 4.733, 5.257], [3.832, 6.655, 7.762], [0.913, 8.991, 5.114], [7.857, 3.903, 3.065], [0.013, 1.269, 7.428], [2.652, 1.259, 9.015], [7.18, 7.125, 8.426], [5.551, 2.289, 0.331], [8.957, 6.511, 5.451]], "Zn": [[2.127, 7.521, 2.045], [2.001, 9.079, 9.625], [8.806, 1.628, 1.142], [5.975, 5.924, 5.348], [5.024, 3.25, 4.621], [4.885, 7.188, 0.129], [9.736, 8.407, 2.682], [9.297, 0.635, 3.786], [5.667, 9.847, 8.961], [10.248, 3.471, 4.938], [5.036, 0.859, 6.672], [7.974, 4.245, 10.575], [2.373, 5.209, 10.333], [9.575, 9.783, 9.426], [7.352, 9.746, 0.591], [0.257, 3.468, 10.011], [7.753, 9.731, 6.603], [7.764, 2.092, 5.863], [0.342, 4.958, 2.401], [7.722, 1.835, 8.794], [2.632, 2.816, 1.894], [4.116, 10.116, 0.942]]}}, "run_times": ["melt and quench on the learned potential PET-MAD-S 1.6 (with VASP's single points, to correct its pressure), 6 runs (98 atoms): 2,356 to 4,355 s each on 16 vCPUs (AMD EPYC, Intel Xeon).", "r²SCAN+rVV10 relaxation in VASP, 6 runs (98 atoms): 884 to 2,362 s each on 16 vCPUs (AMD EPYC).", "r²SCAN response to a field in VASP, 4 runs (98 atoms): 2,636 to 3,331 s each on 16 vCPUs (AMD EPYC).", "r²SCAN+rVV10 force constants in VASP, 4 runs (98 atoms): 1,754 to 3,045 s each on 16 vCPUs (AMD EPYC, Intel Xeon).", "r²SCAN+rVV10 elastic constants in VASP, 6 runs (98 atoms): 2,333 to 3,837 s each on 16 vCPUs (AMD EPYC, Intel Xeon).", "HSE06 levels in VASP, 4 runs (98 atoms): 270 to 397 s each on 16 vCPUs (AMD EPYC).", "r²SCAN optical spectrum in VASP, 4 runs (98 atoms): 1,250 to 2,100 s each on 16 vCPUs (AMD EPYC, Intel Xeon)."]}